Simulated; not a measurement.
{"formula": "K2PbAs2O7", "space_group": "R32", "property": "spin–orbit splittings at the band edges", "method": {"name": "r²SCAN with spin–orbit coupling", "program": "dft", "known_error": "In our tests on 11 semiconductors with no atom heavier than tellurium, r²SCAN's split-off energies were typically 5% under the measured ones (in Carrier and Wei, arXiv:cond-mat/0403409), while its gaps are usually too narrow, and its spin splittings have had only one test against measurement (Sakano et al., arXiv:1205.3005)."}, "notes": ["The bands, and so the gap, were made self-consistent with spin–orbit coupling, with no atom moved.", "Coordinates of k are in the reciprocal axes of the conventional cell.", "The remaining notes are on the crystal's structure and ground state.", "The gap in r²SCAN is typically 20 to 30% too narrow, by our tests.", "With spin–orbit coupling a gap in r²SCAN is usually too narrow, so it needn't be nearer the real one than the gap without."], "structure": {"cell": {"a": 5.75, "c": 22.541}, "sites": [["K", "6c", 0, 0, 0.1927], ["Pb", "3a", 0, 0, 0], ["As", "6c", 0, 0, 0.4217], ["O", "3b", 0, 0, 0.5], ["O", "18f", 0.0301, 0.4048, 0.2596]], "relaxed_in": "r²SCAN", "starting_structure": "a calculated one from the Alexandria database"}, "values": {"r²SCAN_gap_without_the_coupling_eV": 3.65, "r²SCAN_gap_with_the_coupling_eV": 3.5, "valence_top_at": "near k = (0.01, 0.01, 1.5)", "conduction_bottom_at": "near k = (0.01, 0.01, 1.5)", "valence_spin_splitting_meV": 0, "valence_spin_splitting_coefficient_α_eV_Å": "under 0.05", "conduction_spin_splitting_meV": 22, "conduction_spin_splitting_coefficient_α_eV_Å": 0.36}, "ground_state": {"method": "r²SCAN", "program": "dft", "energy_above_hull_meV_per_atom": 85, "magnetic_order": "none"}, "notes_on_the_results": {"notes": ["Without the coupling, neither edge is a threefold level that lies clear of the other bands, so no split-off energy is given.", "Spins at the valence edge: the band's two branches lie within 1 meV of each other. Near the zone-boundary point k = (0, 0, 1.5) they have no splitting that is linear in k, or one with a coefficient under 0.05 eV Å. The fit gives about 0.009, which is too small to be resolved here.", "Spins at the conduction edge: the band's two branches lie 22 meV apart. The edge lies 0.030 Å⁻¹ from the zone-boundary point k = (0, 0, 1.5), where time reversal makes them meet, and 5.1 meV lower than the band there. Near that point they part by 2αk, with a linear coefficient α of 0.36 eV Å across [0 0 1] and next to nothing along it. The spins point towards the point or away from it, in a radial pattern. Their component along any one axis makes up at most 50% of their squared length, with each direction of k weighted by its splitting squared. Rashba's pattern makes up 0% of the spins' squared length, with the same weights."]}, "run_times": {"this_property": ["r²SCAN+SOC single point with band energies (12 atoms, 49 k-points, with a search for the band edges over many further k-points): 54 s on 16 vCPUs (Intel Xeon)."]}}